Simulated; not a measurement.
{"formula": "Pa3UN7", "space_group": "Cmcm", "property": "orbital make-up of the electronic states", "method": {"name": "r²SCAN, with Löwdin's projections of the states", "program": "our DFT code", "known_error": "In our tests on 61 crystals, our DFT code and VASP agreed within 0.05 eV on a centre and 1 point on a share nine times in ten, but another choice of orbitals often changes a share by 10 to 60% of itself, and typically moves a centre by 0.1 eV, or by 0.3 for an early metal's d and 0.7 for a metal's p."}, "notes": ["Our DFT code projects the states on free atoms' orbitals, made orthogonal by Löwdin's method, and our own script averages over energy, so counts and shares are approximate.", "A shell's centre is the mean energy of the middle 80% of its filled states, over all its element's atoms, and its marks are the means around their 10% and 90% points. Its count includes its share of the bonds, so a formally empty shell has one too.", "What a shell has below the lowest energy that is counted, as in the 2s bands of N, O and F, is left out, so its count can be short.", "Energies are from the valence-band top, and states are counted down to −12 eV. A shell may have gaps between its marks, so its centre is a mean and needn't be a level. Weight in a distant band can pull a mark far out, and the centre too.", "In reality the 5f states of Pa and U are much changed by spin–orbit coupling and by correlation, which are left out, so their figures are only a rough guide.", "The shares of the highest filled and the lowest empty state are means over any states that are degenerate with them. Those within 0.3 eV can differ, since a flatter band nearby can outweigh that state.", "The rest of the states lies in shells that aren't named, such as most elements' outer s, or in no orbital, as between the atoms. Most metals' empty p shells aren't projected on, so their neighbours' counts and shares take in part of that weight.", "The d shells of Pa and U are wide enough to take in part of the neighbours' states, so their weight in the filled states can be too high.", "The remaining notes are on the crystal's structure and ground state.", "Few compounds of Pa have been made, so a missing competing phase is likelier than usual.", "In our tests against measurement, r²SCAN bound U₂N₃ too strongly, by 0.12 to 0.15 eV per atom, though it had UN's formation energy right.", "The gap in r²SCAN is typically 20 to 30% too narrow, by our tests.", "With spin–orbit coupling a gap in r²SCAN is usually too narrow, so it needn't be nearer the real one than the gap without."], "values": {"filled_shells": {"Pa 6d": {"electrons_per_atom": 1.8, "centre_eV": -3.16, "lower_mark_eV": -7.1, "upper_mark_eV": -1.5}, "Pa 5f": {"electrons_per_atom": 1.6, "centre_eV": -1.55, "lower_mark_eV": -3.8, "upper_mark_eV": -0.5}, "U 6d": {"electrons_per_atom": 1.9, "centre_eV": -3.31, "lower_mark_eV": -5.6, "upper_mark_eV": -1.5}, "U 5f": {"electrons_per_atom": 2.7, "centre_eV": -1.58, "lower_mark_eV": -3.6, "upper_mark_eV": -0.4}, "N 2p": {"electrons_per_atom": 3.7, "centre_eV": -2.27, "lower_mark_eV": -4.0, "upper_mark_eV": -0.7}}, "shares_within_0.3_eV_of_the_valence_band_top_percent": {"N 2p": 63, "Pa 5f": 17, "U 5f": 12, "Pa 6d": 2, "U 6d": 1, "the rest": 5}, "shares_within_0.3_eV_of_the_conduction_band_bottom_percent": {"U 5f": 64, "Pa 5f": 21, "Pa 6d": 6, "U 6d": 4, "N 2p": 2, "the rest": 3}, "shares_of_the_highest_filled_state_percent": {"N 2p": 69, "Pa 5f": 23, "Pa 6d": 3, "U 6d": 2, "the rest": 4}, "shares_of_the_lowest_empty_state_percent": {"U 5f": 76, "Pa 5f": 11, "Pa 6d": 7, "N 2p": 1, "the rest": 5}}, "structure": {"cell": {"a": 7.607, "b": 10.792, "c": 7.588}, "sites": [["Pa", "4a", 0, 0, 0], ["Pa", "8g", 0.2341, 0.261, 0.25], ["U", "4b", 0, 0.5, 0], ["N", "4c", 0, 0.1341, 0.25], ["N", "4c", 0, 0.4037, 0.25], ["N", "4c", 0, 0.871, 0.25], ["N", "16h", 0.2199, 0.3755, 0.5242]], "relaxed_in": "r²SCAN", "starting_structure": "a calculated one from the Alexandria database"}, "ground_state": {"method": "r²SCAN", "program": "our DFT code", "energy_above_hull_meV_per_atom": 13, "magnetic_order": "none"}, "run_times": {"this_property": ["Our DFT code, r²SCAN single point with density of states (22 atoms, 4×4×4 k-mesh, 648-point k-mesh for the density of states): 66 s on 16 vCPUs (Intel Xeon)."]}}